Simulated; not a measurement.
{"material": "amorphous SiO₂/largely crystalline HfO₂ with an oxide layer of 50% Nd and 50% Sc, at 3.6×10¹⁴ cations/cm²", "family": "thinner and thicker dipole layers between amorphous silica and largely crystalline hafnia", "design": {"dopant": "Sc", "codopant": "Nd", "share": 50, "cations": 4}, "added_cations_1e14_per_cm2": {"Nd": 1.81, "Sc": 1.81}, "method": "Learned potentials made this structure. NEP89 quenched the two films, and PET-MAD relaxed them, and then, with every mass set to 25 u, melted the middle of the stack at 5000 K, held it at 3200 K for 4.5 ps, cooled it to 1400 K in 9 ps and then to 100 K, and relaxed it. r²SCAN in our DFT code at 500 eV (PAW, Γ point, dipole correction) then relaxed it for up to 12 steps, towards 0.12 eV/Å. Atoms tagged 0 stayed where the potentials put them, and those tagged 2 moved as one body. The undoped stacks' and crystalline oxides' values were calculated beforehand in our DFT code, with the same PAW files. A threshold shift is the vacuum step of a blank, which is the same stack with a layer of HfO₂, less this stack's. The learned potential is poor for open 4f shells, so it melted La in place of Nd, and only the DFT relaxation tells the two apart. There Nd is trivalent, with its 4f electrons held in the core, so their levels are left out of the gap. The blank's layer has as many cations as this one. What HSE06 adds to the blank is taken from a blank with eight. No cell was tested for whether bonds still join the silica to the hafnia.", "check_against_measurements": "At this dose the method failed its check. With La, Al and Y, mean shifts from the blank were 0.165 V off, where predicting no shift gives 0.166, though the three came out in the measured order. From the stack with no layer, which wasn't the check's zero, they were 0.05 V off. The measured values were interpolated or scaled from other doses, and the other elements and quantities are unchecked at this one. No measured shift was compared for Nd. Measured with Sc alone, in other stacks: −0.05 V for a whole film of its oxide, with fixed charge taken out (Adachi et al., ECS Transactions 11(4), 157, 2007).", "limits": "There is no silicon channel, gate metal or fixed charge, and the layer was put at the interface by hand. The potentials have no explicit long-range electrostatics. PET-MAD's energies favour large dipoles more than r²SCAN's do, so it probably exaggerates differences between layers. The slab's free faces can set its gap. The melt's height is fixed by an assumed volume for each oxide, which the added thickness mostly repeats.", "note": "This is one small glass. Its step scatters from glass to glass by 0.6 to 1.2 V, depending on the layer, so only the mean of many is a prediction. A state's shares are as our DFT code divides it among the atoms, and another division would give other shares.", "caution": "Some of these results are doubtful; see the notes after them.", "zero_of_the_shifts": "The blank only adds HfO₂ to HfO₂, which should shift nothing, yet its vacuum step lies 0.21 ± 0.05 V from that of the stack with no layer, for an unknown cause. So the zero of these shifts is unsure by about that much, and those from the blank were mostly more negative than the measured ones.", "threshold_shift_of_all_cells_V": {"mean": -0.239, "standard_error": 0.07, "cells": 127, "mean_from_the_stack_with_no_layer": -0.028}, "r2SCAN": {"vacuum_step_hafnia_less_silica_eV": -2.846, "slab_gap_eV": 2.603, "highest_filled_state_shares": {"Si": 0.04, "O": 0.96, "Hf": 0.0, "Sc": 0.0, "Nd": 0.0}, "lowest_empty_state_shares": {"Si": 0.0, "O": 0.39, "Hf": 0.61, "Sc": 0.0, "Nd": 0.0}, "threshold_shift_V": 1.511, "largest_force_left_eV_per_angstrom": 0.605, "dopants": {"Nd": {"effective_coordination_number": 4.95, "oxygen_bond_angstrom": 2.337, "share_of_its_oxygens_on_Si": 0.91, "share_of_its_oxygens_on_Hf": 0.36}, "Sc": {"effective_coordination_number": 4.44, "oxygen_bond_angstrom": 2.086, "share_of_its_oxygens_on_Si": 0.91, "share_of_its_oxygens_on_Hf": 0.36}}, "Si_O_Si_bridges": 38, "oxygens_on_one_Si": 22, "O_O_bonds": 0}, "structure_from_the_learned_potentials": {"cell_angstrom": [10.5, 10.5, 28.0], "elements": "Si O O Si Si O O O O Si O O O Si O Si O Si O O O O Si O Si Si Si Si O O Si O O O Si Si Si Si O O O O Si O O O Si O O O O O O O O Si O O O O O O O O O Si O Si O Si O Si O O O Hf O O Hf O Hf Hf Hf O O Hf Hf O Hf O O O Hf O Hf O O O O O Hf Hf O O Hf O Hf O O O O O O Hf Hf O O Hf O O O O O Hf O Hf O O O Hf O Hf O O O Hf Hf O O Hf O O O O Sc O O Nd Nd O O O Sc O", "tags": "0111101011101010110111000111001100110100100001010011111111011110001000012122112121212112222112111121222122111121111221221211222222122112121121211111111111", "positions_angstrom": [[6.169, 8.598, 8.572], [3.938, 6.667, 15.626], [9.771, 3.221, 9.689], [9.254, 10.215, 11.371], [8.228, 6.004, 11.914], [3.147, 6.063, 6.813], [2.976, 4.76, 14.01], [7.966, 6.501, 6.069], [5.289, 8.144, 9.888], [8.614, 6.802, 14.802], [0.989, 2.642, 14.311], [3.481, 0.656, 8.232], [8.452, 8.898, 11.056], [1.668, 5.991, 7.503], [8.774, 6.809, 13.189], [1.436, 3.488, 6.204], [2.732, 8.269, 10.763], [0.72, 8.13, 15.314], [7.749, 8.847, 8.763], [2.052, 1.391, 16.332], [4.966, 1.409, 10.247], [1.273, 6.229, 11.474], [9.06, 3.06, 6.549], [9.16, 4.525, 7.194], [2.323, 1.757, 8.42], [9.101, 3.31, 11.148], [6.294, 3.857, 11.771], [2.612, 5.88, 15.136], [2.502, 4.258, 5.19], [5.231, 5.897, 5.413], [8.835, 7.853, 9.651], [9.336, 4.806, 11.738], [0.892, 1.212, 8.942], [1.892, 6.64, 8.982], [4.31, 8.353, 11.204], [0.695, 2.055, 15.756], [6.396, 6.218, 6.556], [1.418, 7.378, 10.347], [6.425, 4.864, 7.494], [9.197, 1.808, 7.583], [7.07, 6.914, 15.173], [5.918, 7.503, 7.412], [6.14, 3.351, 6.917], [2.119, 2.193, 6.868], [5.834, 2.175, 7.986], [2.863, 2.835, 9.565], [3.899, 4.96, 5.84], [4.744, 7.391, 12.469], [10.445, 3.09, 5.609], [4.702, 3.563, 6.168], [0.082, 2.976, 17.01], [3.324, 2.657, 12.201], [1.455, 6.903, 14.553], [10.083, 2.522, 12.133], [8.442, 0.429, 12.671], [4.011, 2.676, 10.718], [5.036, 3.962, 10.763], [9.089, 0.731, 10.07], [7.493, 2.953, 6.034], [5.762, 9.416, 14.731], [8.026, 6.651, 10.501], [0.006, 8.131, 10.017], [0.246, 10.231, 12.004], [9.209, 6.753, 8.4], [0.376, 6.528, 6.582], [5.028, 0.92, 8.651], [9.579, 8.136, 15.213], [9.854, 1.72, 9.065], [5.696, 10.062, 8.151], [9.309, 6.097, 6.952], [1.32, 4.409, 7.563], [2.191, 4.836, 17.904], [7.324, 10.212, 20.992], [9.295, 5.527, 15.561], [2.07, 2.476, 22.757], [5.574, 3.848, 21.282], [7.516, 3.016, 11.101], [3.228, 6.007, 18.385], [3.826, 6.431, 22.385], [2.073, 8.661, 19.08], [2.073, 3.846, 21.284], [5.59, 0.039, 16.376], [9.073, 9.098, 21.285], [5.526, 3.667, 19.12], [5.576, 5.286, 22.808], [7.18, 2.413, 18.515], [0.185, 7.503, 18.724], [7.322, 7.686, 20.8], [0.326, 6.433, 22.385], [0.321, 7.685, 20.8], [9.073, 7.727, 22.758], [5.598, 8.888, 19.255], [1.997, 10.023, 17.127], [5.575, 0.036, 22.808], [5.364, 4.85, 17.242], [5.353, 1.232, 18.206], [5.749, 6.689, 17.994], [9.147, 3.547, 19.136], [2.07, 7.726, 22.76], [9.914, 0.996, 15.483], [2.073, 9.097, 21.286], [7.325, 6.433, 22.384], [3.818, 7.685, 20.801], [0.187, 0.051, 17.82], [0.324, 1.183, 22.382], [0.323, 10.21, 20.994], [0.271, 1.893, 18.814], [8.81, 6.518, 18.228], [2.209, 1.0, 18.868], [5.317, 4.267, 15.379], [0.32, 2.434, 20.798], [6.825, 5.262, 12.335], [8.775, 1.124, 18.712], [9.329, 4.758, 17.398], [7.298, 7.887, 18.622], [9.073, 0.036, 22.808], [3.817, 2.434, 20.799], [4.274, 3.095, 14.236], [0.325, 4.962, 20.995], [2.074, 0.035, 22.809], [1.932, 3.614, 19.096], [5.571, 2.478, 22.754], [7.263, 9.237, 17.122], [3.976, 7.848, 18.628], [2.076, 5.285, 22.81], [3.824, 1.184, 22.383], [9.071, 2.478, 22.754], [3.824, 4.961, 20.995], [5.571, 7.727, 22.756], [9.074, 3.848, 21.282], [1.412, 9.571, 15.154], [7.324, 1.184, 22.381], [3.823, 10.21, 20.995], [0.986, 8.018, 16.95], [3.601, 3.748, 17.388], [5.573, 9.098, 21.284], [3.742, 2.27, 18.745], [7.319, 2.437, 20.798], [1.854, 5.044, 16.301], [8.819, 0.03, 17.003], [9.075, 5.286, 22.808], [9.127, 8.827, 19.121], [7.324, 4.963, 20.992], [3.963, 9.387, 17.175], [5.342, 7.471, 14.33], [7.325, 4.085, 17.335], [7.302, 1.292, 16.634], [6.101, 0.383, 12.81], [1.321, 4.28, 12.335], [5.843, 2.895, 13.014], [4.752, 1.362, 15.094], [0.634, 5.561, 18.3], [10.313, 0.998, 13.373], [4.581, 9.837, 11.791]]}, "structure_after_r2SCAN": {"cell_angstrom": [10.5, 10.5, 28.0], "elements": "Si O O Si Si O O O O Si O O O Si O Si O Si O O O O Si O Si Si Si Si O O Si O O O Si Si Si Si O O O O Si O O O Si O O O O O O O O Si O O O O O O O O O Si O Si O Si O Si O O O Hf O O Hf O Hf Hf Hf O O Hf Hf O Hf O O O Hf O Hf O O O O O Hf Hf O O Hf O Hf O O O O O O Hf Hf O O Hf O O O O O Hf O Hf O O O Hf O Hf O O O Hf Hf O O Hf O O O O Sc O O Nd Nd O O O Sc O", "tags": "0111101011101010110111000111001100110100100001010011111111011110001000012122112121212112222112111121222122111121111221221211222222122112121121211111111111", "positions_angstrom": [[6.169, 8.598, 8.572], [3.954, 7.03, 15.439], [9.658, 3.239, 9.625], [9.328, 10.195, 11.376], [8.268, 5.998, 11.836], [3.147, 6.063, 6.813], [2.8, 5.149, 13.906], [7.966, 6.501, 6.069], [5.305, 8.152, 9.896], [8.512, 7.373, 14.488], [0.695, 3.281, 14.165], [3.481, 0.656, 8.232], [8.449, 8.924, 11.08], [1.668, 5.991, 7.503], [8.828, 6.945, 12.976], [1.436, 3.488, 6.204], [2.738, 8.38, 10.67], [0.646, 8.778, 15.045], [7.749, 8.847, 8.763], [1.578, 2.164, 16.33], [4.915, 1.38, 10.296], [1.143, 6.45, 11.472], [9.06, 3.06, 6.549], [9.16, 4.525, 7.194], [2.323, 1.757, 8.42], [9.167, 3.247, 11.154], [6.35, 3.835, 11.779], [2.524, 6.398, 14.918], [2.502, 4.258, 5.19], [5.231, 5.897, 5.413], [8.842, 7.879, 9.615], [9.348, 4.75, 11.752], [0.892, 1.212, 8.942], [1.892, 6.64, 8.982], [4.29, 8.256, 11.178], [0.276, 2.78, 15.587], [6.396, 6.218, 6.556], [1.39, 7.495, 10.284], [6.425, 4.864, 7.494], [9.197, 1.808, 7.583], [6.954, 7.695, 14.682], [5.918, 7.503, 7.412], [6.14, 3.351, 6.917], [2.119, 2.193, 6.868], [5.834, 2.175, 7.986], [2.903, 2.886, 9.498], [3.899, 4.96, 5.84], [4.512, 7.163, 12.382], [10.445, 3.09, 5.609], [4.702, 3.563, 6.168], [-0.335, 3.705, 16.819], [3.267, 2.93, 12.115], [1.597, 7.644, 14.377], [10.334, 2.471, 11.928], [8.546, 0.484, 12.668], [4.024, 2.768, 10.67], [5.176, 3.934, 10.664], [9.122, 0.712, 10.08], [7.493, 2.953, 6.034], [5.648, 10.256, 14.554], [8.041, 6.648, 10.436], [-0.002, 8.283, 9.897], [0.298, 10.188, 12.049], [9.209, 6.753, 8.4], [0.376, 6.528, 6.582], [5.028, 0.92, 8.651], [9.546, 8.667, 14.763], [9.854, 1.72, 9.065], [5.696, 10.062, 8.151], [9.309, 6.097, 6.952], [1.32, 4.409, 7.563], [1.94, 5.598, 17.706], [7.084, 10.949, 20.793], [9.032, 6.192, 15.46], [1.83, 3.213, 22.558], [5.334, 4.585, 21.083], [7.584, 2.858, 11.284], [2.925, 6.776, 18.235], [3.586, 7.168, 22.186], [1.829, 9.405, 18.881], [1.834, 4.583, 21.085], [5.375, 0.691, 16.266], [8.833, 9.835, 21.086], [5.274, 4.388, 18.955], [5.336, 6.023, 22.609], [6.939, 3.169, 18.347], [-0.04, 8.267, 18.511], [7.082, 8.423, 20.602], [0.086, 7.17, 22.186], [0.081, 8.422, 20.601], [8.834, 8.464, 22.559], [5.364, 9.615, 19.064], [1.757, 10.767, 16.986], [5.335, 0.773, 22.608], [5.124, 5.62, 16.825], [5.172, 1.912, 18.178], [5.512, 7.431, 17.753], [8.882, 4.323, 18.999], [1.831, 8.463, 22.561], [9.607, 1.61, 15.354], [1.833, 9.834, 21.087], [7.085, 7.17, 22.185], [3.578, 8.422, 20.602], [-0.037, 0.705, 17.742], [0.084, 1.92, 22.183], [0.084, 10.947, 20.795], [0.121, 2.611, 18.597], [8.592, 7.279, 18.084], [2.053, 1.709, 18.716], [5.295, 4.706, 15.112], [0.08, 3.171, 20.599], [6.888, 5.24, 12.289], [8.581, 1.915, 18.582], [9.049, 5.492, 17.279], [7.051, 8.576, 18.439], [8.834, 0.773, 22.609], [3.577, 3.171, 20.6], [4.159, 3.533, 14.12], [0.085, 5.699, 20.796], [1.834, 0.772, 22.61], [1.694, 4.335, 18.847], [5.331, 3.214, 22.554], [7.073, 9.905, 16.942], [3.754, 8.558, 18.44], [1.836, 6.022, 22.611], [3.584, 1.92, 22.184], [8.831, 3.214, 22.555], [3.584, 5.698, 20.796], [5.331, 8.464, 22.557], [8.834, 4.585, 21.083], [1.196, 10.306, 14.892], [7.084, 1.921, 22.182], [3.583, 10.947, 20.796], [0.765, 8.768, 16.708], [3.419, 4.538, 17.165], [5.333, 9.835, 21.085], [3.583, 3.025, 18.519], [7.079, 3.174, 20.599], [1.61, 5.771, 16.111], [8.574, 0.751, 16.954], [8.835, 6.023, 22.609], [8.874, 9.586, 18.929], [7.085, 5.7, 20.793], [3.704, 10.026, 16.966], [5.163, 8.201, 13.969], [7.068, 4.854, 17.186], [7.041, 1.997, 16.535], [6.295, 0.584, 12.45], [1.301, 4.437, 12.202], [5.754, 2.912, 13.0], [4.172, 2.049, 15.395], [0.398, 6.321, 18.12], [10.413, 1.052, 13.378], [4.775, 9.556, 12.049]]}, "notes_on_the_results": {"known_limit": "Where our DFT code holds a lanthanide's 4f shell in the core, it uses pslibrary's PAW files with an added f projector. That projector was set by agreement with VASP, so a repeat in VASP isn't wholly independent. "}, "run_times": ["melt and quench of 2 cells with the learned potential PET-MAD, 64 runs (154 atoms): 2,997 to 4,966 s each on 4 vCPUs (AMD EPYC, Intel Xeon).", "r²SCAN relaxation in our DFT code, 128 runs (154 atoms): 98 to 805 s each on 16 vCPUs (AMD EPYC, Intel Xeon).", "HSE06 single point in our DFT code, 4 runs (154 atoms): 372 to 585 s each on 16 vCPUs (AMD EPYC)."]}